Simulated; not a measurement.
{"formula": "Sr2InPuO6", "space_group": "P2_1/c", "property": "Bader charges", "method": {"name": "r²SCAN+U (U = 1 eV on Pu), with Bader's analysis of the density", "program": "our DFT code", "known_error": "In our tests on over 100 crystals, our DFT code's and VASP's mean charges of an element differed by 0.01 e in the median, and by about 0.3 e at most, in perchlorates, where our DFT code's match a calculation with all the electrons."}, "notes": ["A Bader charge is not an oxidation state: in a salt it's usually smaller, and in an alloy it also counts how the atoms share the space.", "Our own script averages the atoms' charges, and gives any maximum of the density on a bond between two like atoms of a non-metal or metalloid to those atoms.", "The values leave out spin–orbit coupling.", "The remaining notes are on the crystal's structure and ground state.", "r²SCAN+U can choose the wrong magnetic order, or give one to a crystal that really has none."], "caution": "The crystal's structure or ground state is in some doubt; see the notes after the results.", "structure": {"cell": {"a": 5.862, "b": 5.962, "c": 10.172, "beta": 125.01}, "sites": [["Sr", "4e", 0.2388, 0.0423, 0.7489], ["In", "2a", 0, 0, 0], ["Pu", "2d", 0.5, 0, 0.5], ["O", "4e", 0.1631, 0.2049, 0.4545], ["O", "4e", 0.248, 0.7106, 0.452], ["O", "4e", 0.3406, 0.0294, 0.2519]], "relaxed_in": "r²SCAN+U (U = 1 eV on Pu)", "starting_structure": "a calculated one from the Alexandria database"}, "values": {"mean_charges_e": {"Sr": 1.62, "In": 1.96, "Pu": 2.56, "O": -1.29}, "mean_basin_volumes_Å3": {"Sr": 16.7, "In": 11.6, "Pu": 14.4, "O": 14.4}}, "ground_state": {"method": "r²SCAN+U", "program": "our DFT code", "energy_above_hull_meV_per_atom": 2, "magnetic_order": "ferromagnetic"}, "notes_on_the_results": {"notes": ["The remaining notes are on the crystal's structure and ground state.", "The ground state's moments on plutonium are the spins alone, without the orbital moments that spin–orbit coupling brings. The real moments on plutonium, and their order, may be quite different, or they may vanish."]}, "run_times": {"this_property": ["Our DFT code, r²SCAN+U single point with Bader charges (20 atoms, 160 k-points, spin-polarised): 82 s on 16 vCPUs (Intel Xeon)."]}}